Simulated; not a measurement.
{"formula": "Ca4V2O9", "space_group": "P-3c1", "property": "quasiparticle band gap", "method": {"name": "G₀W₀ from r²SCAN with the DFT code's correction for the incomplete basis, without phonons or spin–orbit coupling", "program": "The DFT code, with the basis correction from", "known_error": "In our tests on 28 compounds of Ti, V or Cr, G₀W₀ from r²SCAN with the basis correction and the self-energy's diagonal alone missed 9 measured band gaps by 0.3 eV on average (by 6% in the median) and by 0.9 at worst, and was too wide in 7 and too narrow in 2. It lay from 0.27 eV below to 2.61 eV above the 19 measured optical gaps, which excitons can lower, and differed from them by 32% in the median. Spin–orbit coupling was included in 24 of those tests."}, "notes": ["Excitons absorb light below this gap: by some tens of meV in a covalent semiconductor, by up to several tenths of an eV in an oxide, and by 1 to 4 eV where molecular ions or separate groups, such as NO₂⁻ or VO₄³⁻, hold them."], "structure": {"cell": {"a": 5.496, "c": 14.283}, "sites": [["Ca", "4d", "1/3", "2/3", 0.0305], ["Ca", "4d", "1/3", "2/3", 0.3034], ["V", "4c", 0, 0, 0.1477], ["O", "6f", 0.2563, 0, 0.25], ["O", "12g", 0.0434, 0.3079, 0.9093]], "relaxed_in": "r²SCAN", "starting_structure": "a guess, made by putting other elements into a known structure and scaling its cell"}, "values": {"band_gap_eV": 3.72, "gap_type": "indirect, but nearly direct", "valence_top_at": "Γ", "conduction_bottom_at": "M", "least_direct_gap_eV": 3.74, "least_direct_gap_at": "M", "numerical_error_eV": 0.25, "quasiparticle_weight_at_valence_top": 0.72, "quasiparticle_weight_at_conduction_bottom": 0.72, "gap_between_the_same_states_in_r²SCAN_eV": 2.36, "gap_between_the_same_states_with_bare_exchange_eV": 15.3}, "ground_state": {"method": "r²SCAN", "program": "dft", "energy_above_hull_meV_per_atom": 125, "band_gap_eV": 2.36, "magnetic_order": "none"}, "notes_on_the_results": {"notes": ["Other k-points, in another valley or along a flat band, lie so near an edge in energy that whether the gap is direct is too close to tell. Taken at face value, the valence band is 0.02 eV lower at M than at Γ, and the conduction band is 0.01 eV higher at K than at M.", "On 24 k-points, with the screening and the empty bands cut off at 100 eV, G₀W₀'s gap is an unconverged 4.05 eV between the final edge states. Extrapolating the mesh, from 9 and 24 points, changes that by 0.00 eV. The DFT code's own correction for the incomplete basis, taken from two further runs on that finer mesh, one without it and one with it and with the program's own choice of bands and screening cutoff, changes it by −0.32 eV. The numerical error is about ±0.25 eV, mostly from the basis. The basis's share of that error isn't measured for this crystal, but is taken as 40% of the correction, and at least 0.25 eV.", "The compact d levels of V converge very slowly with the basis in GW, so where they form a band edge, the gap rests on the DFT code's correction for that basis, and may be off by a few tenths of an eV. Its accuracy isn't established for V, where the error may be larger.", "As is usual, this G₀W₀ takes only the self-energy's diagonal, and linearises the quasiparticle equation. The weights Z are from the runs without the basis correction.", "The DFT code gives the quasiparticle levels and their correction for the basis, and our own scripts extrapolate them in k-points and interpolate them onto a denser mesh of k-points."]}, "run_times": {"this_property": ["G₀W₀@r²SCAN quasiparticle energies with their ground state (30 atoms, 9 k-points, 968 bands, 100 eV screening cutoff): 54 s on 4 vCPUs (AMD EPYC).", "G₀W₀@r²SCAN quasiparticle energies with their ground state (30 atoms, 24 k-points, 968 bands, 100 eV screening cutoff): 71 s on 16 vCPUs (AMD EPYC).", "r²SCAN single point with band energies (30 atoms, 36 k-points, bands at 5 k-points): 12 s on 4 vCPUs (AMD EPYC).", "G₀W₀@r²SCAN quasiparticle energies without the basis correction, with their ground state (30 atoms, 24 k-points, 968 bands, 100 eV screening cutoff): 4.3 min on 4 vCPUs (Intel Xeon).", "G₀W₀@r²SCAN quasiparticle energies with the basis correction, with their ground state (30 atoms, 24 k-points, 646 bands, 101 eV screening cutoff): 6.6 min on 4 vCPUs (Intel Xeon).", "Together these used 67 vCPU-minutes."]}}